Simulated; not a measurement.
{"formula": "RbIr(PO4)2", "space_group": "R-3", "property": "relaxed structure and formation energy", "method": {"name": "r²SCAN", "program": "Our DFT code, and our DFT code for spin–orbit coupling, in r²SCAN's locally collinear form", "known_error": "On oxides and halides in our tests, it missed measured formation enthalpies by 0.07 eV per atom and volumes by 1% on average. Its competing phases and elements may have used any of our builds. Put on one zero, their energies agreed within 0.13 meV per atom in nine of ten, but about one magnetic run in fifty ended in another state."}, "notes": ["A learned potential took the relaxation's first steps, and DFT finished it. No distortion of lower symmetry was looked for, except any that an order of spins or orbitals brings, so the crystal may be unstable against one.", "The values with spin–orbit coupling rest on a further run, with no atom moved and the spins started along c. All the others leave it out. In our tests on six compounds, our DFT code and VASP differed by 0.01 eV per atom on average in the coupling's effect on the formation energy.", "The hull is built from a list of measured and predicted phases of these elements, in the same method. Most of those were relaxed by a learned potential and then loosely by DFT, which in a few left the potential's cell as it was.", "In our tests the cohesive energies of 22 transition metals missed by 0.4 eV per atom on average, and a compound carries its elements' errors in proportion.", "The states at the Fermi level are averaged over about 0.1 eV.", "A label such as O1 counts that element's sites, in the structure's order.", "The formation energy is relative to bcc Rb, fcc Ir, black P (measured enthalpies usually start from red P or else from white P, which lies higher) and O₂ molecules.", "Our list of phases has no other structure of this formula, so none was compared.", "Its two gaps alone don't show whether spin–orbit coupling has inverted the bands.", "Without a U, r²SCAN can turn an insulating oxide or halide with moments into a metal.", "The magnetic orders were compared without spin–orbit coupling, which is strong on Ir, and can change which is lowest.", "r²SCAN can give a metal moments that are too large, or that the real one lacks, and can choose the wrong order."], "caution": "Some of these results are doubtful; see the notes after them.", "structure": {"cell": {"a": 4.789, "c": 26.158}, "sites": [["Rb", "3a", 0, 0, 0], ["Ir", "3b", 0, 0, 0.5], ["P", "6c", 0, 0, 0.2318], ["O", "6c", 0, 0, 0.2886], ["O", "18f", 0.0158, 0.3781, 0.877]], "relaxed_in": "r²SCAN", "before_relaxation": {"source": "a calculated one, made by putting other elements into a structure from the Materials Project or the Crystallography Open Database and relaxing it with the learned potential PET-OMat", "space_group": "R-3", "cell": {"a": 4.85, "c": 26.777}, "sites": [["Rb", "3a", 0, 0, 0], ["Ir", "3b", 0, 0, 0.5], ["P", "6c", 0, 0, 0.2307], ["O", "6c", 0, 0, 0.2867], ["O", "18f", 0.0162, 0.379, 0.8765]]}}, "values": {"formation_energy_eV_per_atom": -1.885, "energy_above_hull_meV_per_atom": 13, "cohesive_energy_eV_per_atom": 5.0, "band_gap_eV": 0.0, "states_at_fermi_level_per_eV_per_atom": 0.2, "unenhanced_sommerfeld_coefficient_mJ_per_K2_per_mol_of_atoms": 0.48, "density_g_per_cm3": 4.48, "volume_Å3_per_atom": 14.43, "magnetic_order": "ferromagnetic", "kind_of_order_is_decided_in_this_method": false, "net_moment_μB_per_formula_unit": 2.0, "formation_energy_with_spin_orbit_eV_per_atom": -1.903, "band_gap_with_spin_orbit_eV": 0.1, "dimensions_of_bonding": 3, "is_polar": false, "nearest_neighbours_Å": {"P–O": 1.48, "Ir–O": 1.95, "Rb–O": 3.0}, "neighbours": {"Rb": "12 O (6 at 3.00 and 6 at 3.67 Å)", "Ir": "6 O at 1.95 Å [IrO₆ octahedron]", "P": "4 O (1 at 1.48 and 3 at 1.56 Å)", "O1": "1 P at 1.48 Å and 3 Rb at 3.00 Å", "O2": "1 P at 1.56 Å, 1 Ir at 1.95 Å (P–O–Ir 135°) and 1 Rb at 3.67 Å"}, "shortest_distances_of_other_pairs_Å": {"Rb–P": 3.83}, "lowest_mixture_of_other_formulas": [{"formula": "IrP2O7", "space_group": "P-1", "share_of_atoms": 0.417, "formation_energy_eV_per_atom": -1.822, "structure_is_by_analogy": true}, {"formula": "RbPO3", "space_group": "P2_1/c", "share_of_atoms": 0.417, "formation_energy_eV_per_atom": -2.446, "structure_is_from": "the Materials Project"}, {"formula": "IrO2", "space_group": "P4_2/mnm", "share_of_atoms": 0.125, "formation_energy_eV_per_atom": -0.949, "structure_is_from": "the Materials Project"}, {"formula": "O2", "space_group": "C2/m", "share_of_atoms": 0.042, "formation_energy_eV_per_atom": -0.028, "structure_is_from": "the Materials Project"}], "energy_above_that_mixture_meV_per_atom": 13}, "notes_on_the_results": {"notes": ["Through its 6 O, Ir shares corners with 6 P. Through its 4 O, P shares corners with 3 Ir. That count leaves out Rb.", "The magnetic order is undecided, since the lowest states are too close to rank with confidence.", "By the formula's charges, its Ir has four 5d electrons, and in an octahedron spin–orbit coupling usually leaves such an ion with no moment (J = 0). So the real crystal may well have no moments on Ir, and no order of them. In our tests K₂OsBr₆ and Ba₂YIrO₆ kept their moments even with the coupling, though both are really non-magnetic (Warzanowski et al., doi:10.1103/PhysRevB.108.125120, 2023; and Hammerath et al., arXiv:1707.06027, 2017).", "The run with the coupling has a gap of 0.10 eV, and the ground state has none without it, where one under 0.05 eV counts as none. The run with the coupling was started afresh, and also from larger moments. The starts ended within 0.1 meV per atom of each other, and the first is given.", "With spin–orbit coupling, Ir's spin density can point many ways within each atom, and r²SCAN has no unique form for that. The run with it takes the locally collinear form, which follows the spin's direction at each point. The gap and Ir's spin can depend strongly on that choice, and on the code. The projected form, which is our DFT code's default and takes only the spin along one axis, tends to give narrower gaps, and the multicollinear form wider ones. None is known to be the most accurate. We haven't tested this form's energies or densities of states against another code."]}, "run_times": {"relaxation_and_ground_state": ["Our DFT code, r²SCAN single point, 5 runs (12 atoms): from 10 s (108 k-points, light settings) to 18 s (108 k-points, spin-polarised, light settings) on 4 vCPUs (Intel Xeon), summing to 72 s.", "Our DFT code, r²SCAN single point, 17 runs (spin-polarised): from 6 s (12 atoms, 81 k-points, light settings) to 1.7 min (48 atoms, 64 k-points, light settings) on 16 vCPUs (Intel Xeon), summing to 7.5 min.", "Our DFT code, r²SCAN relaxation, 6 runs (spin-polarised): from 21 s (24 atoms, 54 k-points, 8 steps) to 86 s (12 atoms, 594 k-points, 4 steps) on 16 vCPUs (Intel Xeon), summing to 4.8 min.", "Our DFT code, r²SCAN single point with band energies, 2 runs (12 atoms, 594 k-points, spin-polarised): 58 s (bands at 622 k-points) and 86 s (bands at 97 k-points) on 16 vCPUs (Intel Xeon).", "Our DFT code, r²SCAN single point (12 atoms, 108 k-points, with the density of states on a finer mesh, spin-polarised): 68 s on 4 vCPUs (Intel Xeon).", "Our DFT code, r²SCAN+SOC single point, 2 runs (12 atoms, 108 k-points, with the density of states on a finer mesh): 34 to 43 min each on 4 vCPUs (Intel Xeon).", "Our DFT code, r²SCAN+SOC single point with band energies (12 atoms, 108 k-points, bands at 20 k-points, with a search for the band edges over many further k-points): 3.0 min on 4 vCPUs (Intel Xeon).", "Together these used 9.4 vCPU-hours."]}}